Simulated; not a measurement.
{"formula": "MgSbSe2Br", "space_group": "C2/m", "property": "relaxed structure and formation energy", "method": {"name": "r²SCAN+rVV10", "program": "dft"}, "notes": ["A learned potential took the relaxation's first steps, and DFT finished it. No distortion of lower symmetry was looked for, except any that an order of spins or orbitals brings, so the crystal may be unstable against one.", "The values with spin–orbit coupling rest on a further run, with no atom moved. All the others leave it out.", "The hull is built from a list of measured and predicted phases of these elements, in the same method. Most of those were relaxed by a learned potential and then loosely by DFT, which in a few left the potential's cell as it was.", "A label such as Mg1 counts that element's sites, in the structure's order.", "Our list of phases has no other structure of this formula, so none was compared.", "The gap in r²SCAN+rVV10 is typically 20 to 30% too narrow, by our tests."], "structure": {"cell": {"a": 13.069, "b": 3.947, "c": 10.029, "beta": 89.52}, "sites": [["Mg", "2a", 0, 0, 0], ["Mg", "2c", 0, 0, 0.5], ["Sb", "4i", 0.2893, 0, 0.1909], ["Se", "4i", 0.0748, 0, 0.7537], ["Se", "4i", 0.3615, 0, 0.947], ["Br", "4i", 0.372, 0, 0.57]], "relaxed_in": "r²SCAN+rVV10", "before_relaxation": {"source": "a calculated one, made by putting other elements into a structure from the Materials Project or the Crystallography Open Database and relaxing it with the learned potential PET-OMat", "space_group": "C2/m", "cell": {"a": 13.391, "b": 3.998, "c": 10.241, "beta": 90.55}, "sites": [["Mg", "2a", 0, 0, 0], ["Mg", "2c", 0, 0, 0.5], ["Sb", "4i", 0.2915, 0, 0.1863], ["Se", "4i", 0.0745, 0, 0.7571], ["Se", "4i", 0.361, 0, 0.9461], ["Br", "4i", 0.3769, 0, 0.5703]]}}, "values": {"formation_energy_eV_per_atom": -0.954, "energy_above_hull_meV_per_atom": 0, "cohesive_energy_eV_per_atom": 3.25, "band_gap_eV": 1.88, "gap_is_direct": false, "least_direct_gap_eV": 2.01, "density_g_per_cm3": 4.93, "volume_Å3_per_atom": 25.86, "magnetic_order": "none", "formation_energy_with_spin_orbit_eV_per_atom": -0.948, "band_gap_with_spin_orbit_eV": 1.8, "least_direct_gap_with_spin_orbit_eV": 1.92, "dimensions_of_bonding": 3, "is_polar": false, "nearest_neighbours_Å": {"Sb–Se": 2.61, "Mg–Se": 2.65, "Mg–Br": 2.68}, "neighbours": {"Mg1": "6 Se (2 at 2.65 and 4 at 2.73 Å) [MgSe₆ octahedron, angles 87 to 93°]", "Mg2": "4 Br at 2.68 Å and 2 Se at 2.73 Å [MgBr₄Se₂ octahedron, angles 85 to 95°]", "Sb": "5 Se (1 at 2.61, 2 at 2.72 and 2 at 3.12 Å)", "Se1": "2 Mg at 2.65 and 2.73 Å and 2 Sb at 2.72 Å", "Se2": "3 Sb (1 at 2.61 and 2 at 3.12 Å) and 2 Mg at 2.73 Å", "Br": "2 Mg at 2.68 Å (95° apart)"}, "shortest_distances_of_other_pairs_Å": {"Mg–Sb": 3.88, "Mg–Mg": 3.95, "Sb–Sb": 3.95}, "lowest_mixture_of_other_formulas": [{"formula": "Sb2Se3", "space_group": "Pnma", "share_of_atoms": 0.5, "formation_energy_eV_per_atom": -0.289, "structure_is_from": "the Materials Project"}, {"formula": "MgBr2", "space_group": "P-3m1", "share_of_atoms": 0.3, "formation_energy_eV_per_atom": -1.71, "structure_is_from": "the Materials Project"}, {"formula": "MgSe", "space_group": "Fm-3m", "share_of_atoms": 0.2, "formation_energy_eV_per_atom": -1.473, "structure_is_from": "the Materials Project"}], "energy_above_that_mixture_meV_per_atom": -2}, "notes_on_the_results": {"notes": ["Through its 6 Se, Mg1 shares edges with 2 Mg and 6 Sb, and corners with 2 Mg (Mg–Se–Mg 137°) and 4 Sb. Through its 2 Se and 4 Br, Mg2 shares edges with 2 Mg, and corners with 2 Mg (Mg–Se–Mg 137°) and 4 Sb. Through its 5 Se, Sb shares edges with 3 Mg and 4 Sb, and corners with 4 Mg.", "The strongest bonds, judged by their lengths, form a three-dimensional network, which would be layers without the Sb–Se bonds of 3.12 Å or more.", "The formation energy is relative to hcp Mg, rhombohedral Sb, trigonal Se and solid Br₂.", "No moments survive from a start with parallel spins.", "The band gap is indirect, from the zone-boundary point k = (0, 0, 0.5) to the zone-boundary point k = (1, 0, 0). The least direct gap lies at a point near k = (0.75, 0, 0). Here k is in the reciprocal axes of the conventional cell."], "on_the_method": {"known_error": "On compounds with a large volume per atom in our tests, it missed measured formation enthalpies by 0.06 eV per atom and volumes by 1.7% on average. Its competing phases and elements may have used any of our builds. Put on one zero, their energies agreed within 0.13 meV per atom in nine of ten, but about one magnetic run in fifty ended in another state."}}, "run_times": {"relaxation_and_ground_state": ["r²SCAN+rVV10 single point, 2 runs (10 atoms): 7 s (24 k-points) and 14 s (40 k-points, spin-polarised) on 4 vCPUs (AMD EPYC).", "r²SCAN+rVV10 relaxation, 2 runs (10 atoms): 8 s (160 k-points, 2 steps) and 9 s (40 k-points, 9 steps) on 16 vCPUs.", "r²SCAN+rVV10 single point with band energies (10 atoms, 40 k-points, bands at 60 k-points): 8 s on 16 vCPUs (AMD EPYC).", "r²SCAN+rVV10 single point with band energies, 4 runs (10 atoms, 40 k-points): from 9 s (bands at 10 k-points) to 26 s (bands at 22 k-points) on 4 vCPUs, summing to 53 s.", "r²SCAN+rVV10+SOC single point with band energies (10 atoms, 24 k-points, bands at 12 k-points): 8 s on 16 vCPUs (AMD EPYC).", "Together these used 14 vCPU-minutes."]}}